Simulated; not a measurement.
{"material": "amorphous Ta₈₄Ba₁₆ oxide", "family": "optical oxide films and glasses", "design": {"base": "Ta", "second": "Ba", "second_percent": 16, "third": null, "third_percent": 0, "fourth": null, "fourth_percent": 0}, "nominal_atomic_percent": {"Ba": 4.91, "O": 69.33, "Ta": 25.77}, "method": "One cell of this glass, which learned potentials quenched from the melt and DFT then relaxed. One cell's values scatter about the glass's. Springs kept the hot anions from pairing. So fast a quench leaves more disorder than a real glass has, and the composition may really crystallise or unmix. VASP then calculated the cells in r²SCAN+rVV10 at one k-point, without spin. A cell counts as relaxed if no force is over 0.15 eV/Å. A learned potential proposes how the ions follow a strain or a field, and directions in which it slides are pinned. That can leave one cell's modulus a fifth too high. The moduli are Voigt's averages, an upper bound. Neighbours are counted within 1.32 times the cation's usual distance to its three nearest anions, and their means are over the cations. The mean bond length averages each kind of bond's median. The formation energy is from the elements' crystals and molecules, whose runs had their own cutoff and k-meshes, with no correction. The electrons' responses are plain r²SCAN's. The spectrum is of independent electrons on a finer mesh, with the empty bands raised by HSE06's shift. Tauc's line is fitted where α is 30,000 to 200,000 per cm, and no gap is given where it ends well below the cells' lowest transitions. The index is at 633 nm, from ε∞ in a finite field, with that spectrum's dispersion.", "check_against_measurements": {"summary": "Against measurements on dense films and bulk glasses of oxides and oxynitrides, this method's mean error, and its root-mean-square error in a change, were: density 1% low and 5% (45 cases); Young's modulus 18% low and 21% (29 cases); index 1% high and 3% (34 cases); dielectric constant κ 3% low and 37% (76 cases); Tauc gap 13% low and 23% (31 cases, and 1 with no value). Over amorphous materials of all sorts, they were 1% high and 2% for 50 bond lengths, and 1% high and 13% for 53 coordination numbers. No formation energy or thermal conductivity was compared.", "properties": {"density": {"bar": "met", "least_change_taken_as_resolved": "12%"}, "Young's modulus": {"bar": "missed, with an error in a change of 21% (23% among films), against a bar of 11% and 64% for predicting no change", "least_change_taken_as_resolved": "26%"}, "refractive index": {"bar": "missed, with an error in a change of 4.1% among films, against a bar of 3.5% and 19% for predicting no change", "least_change_taken_as_resolved": "7%"}, "dielectric constant κ": {"bar": "missed, with an error in a change of 37% (45% among films), against a bar of 15% and 90% for predicting no change", "least_change_taken_as_resolved": "57%"}, "Tauc gap": {"bar": "missed, with an error in a change of 23%, against a bar of 9% and 39% for predicting no change", "least_change_taken_as_resolved": "26%"}, "mean bond length": {"bar": "missed, with an error in a change of 2.7% among films, against a bar of 2% and 22% for predicting no change", "least_change_taken_as_resolved": "4%"}, "mean coordination number": {"bar": "missed, with an error in a change of 13% (15% among films), against a bar of 10% and 69% for predicting no change", "least_change_taken_as_resolved": "17%"}}}, "atoms_in_the_cell": {"Ba": 5, "O": 70, "Ta": 26}, "density_g_per_cm3": 6.709, "youngs_modulus_gpa": 62.584, "mean_coordination": 5.677, "mean_bond_length_angstrom": 2.129, "formation_energy_ev_per_atom": -3.092, "static_dielectric_constant": 16.445, "refractive_index": 1.967, "tauc_gap_ev": 4.918, "bulk_modulus_gpa": 43.493, "shear_modulus_gpa": 24.831, "electronic_dielectric_constant": 3.728, "hse06_gap_between_levels_at_gamma_ev": 4.851, "failures": [], "structure_from_the_learned_potential": {"cubic_cell_side_angstrom": 11.758, "positions_angstrom": {"Ba": [[7.667, 0.429, 1.634], [3.715, 11.424, 1.668], [0.874, 6.908, 2.932], [10.194, 0.816, 9.413], [6.33, 1.353, 8.518]], "O": [[9.37, 9.129, 6.289], [7.442, 5.237, 2.938], [8.775, 7.955, 2.375], [0.861, 7.842, 10.277], [2.351, 2.7, 3.025], [6.471, 8.302, 10.126], [7.854, 7.319, 4.928], [7.019, 1.606, 5.763], [9.898, 8.005, 11.146], [5.406, 10.585, 9.07], [2.985, 5.008, 8.179], [3.875, 7.264, 9.724], [1.094, 0.781, 1.35], [7.822, 11.591, 10.237], [3.403, 1.483, 4.93], [0.789, 4.386, 1.797], [4.39, 3.142, 9.858], [3.714, 6.861, 6.036], [5.884, 5.148, 5.276], [10.11, 5.699, 2.145], [1.841, 7.575, 7.886], [9.136, 3.454, 0.251], [0.615, 10.707, 3.192], [1.786, 9.957, 0.332], [6.032, 1.912, 0.289], [5.721, 8.898, 4.891], [0.485, 4.175, 4.808], [7.883, 9.647, 0.34], [5.072, 4.354, 1.529], [5.612, 6.112, 7.935], [9.72, 0.202, 4.016], [4.664, 6.347, 3.225], [0.607, 8.485, 5.918], [10.013, 10.843, 1.351], [9.824, 2.116, 5.788], [11.037, 5.401, 11.39], [11.721, 10.071, 8.618], [5.013, 11.707, 6.471], [10.359, 2.938, 2.723], [5.583, 0.168, 3.452], [8.134, 2.758, 9.188], [5.572, 10.98, 0.131], [3.528, 0.972, 8.41], [7.686, 10.734, 5.101], [2.635, 10.357, 9.38], [5.62, 2.884, 3.865], [3.285, 4.43, 5.114], [4.206, 8.879, 7.558], [1.971, 5.144, 10.786], [11.45, 8.83, 1.446], [10.526, 7.769, 8.271], [1.961, 2.7, 6.83], [9.425, 4.735, 4.701], [0.441, 1.659, 4.576], [0.243, 5.628, 8.998], [10.598, 7.153, 4.326], [6.841, 8.614, 7.461], [6.679, 4.382, 10.904], [8.692, 0.123, 7.481], [9.023, 5.798, 9.598], [4.492, 9.071, 2.23], [10.448, 3.48, 9.592], [11.28, 11.013, 6.165], [3.226, 2.656, 0.404], [4.656, 3.307, 7.144], [1.506, 2.744, 9.397], [11.583, 10.972, 11.014], [2.704, 8.468, 4.34], [0.094, 2.875, 0.019], [2.543, 10.329, 6.583]], "Ta": [[5.753, 4.722, 3.305], [11.487, 11.72, 4.479], [1.12, 9.74, 10.19], [2.557, 8.401, 6.368], [5.442, 7.825, 8.656], [1.655, 2.64, 1.327], [3.917, 10.91, 7.82], [11.067, 9.172, 7.042], [2.125, 3.001, 4.982], [3.159, 2.834, 8.379], [0.224, 10.722, 1.192], [8.485, 4.089, 10.324], [0.364, 4.007, 10.173], [4.473, 8.135, 3.732], [6.639, 10.246, 10.65], [2.267, 6.345, 9.359], [10.611, 6.793, 9.857], [10.584, 3.326, 4.554], [5.254, 1.239, 4.857], [5.154, 3.397, 11.643], [10.679, 4.234, 1.209], [4.555, 5.173, 6.528], [8.561, 0.57, 5.759], [7.476, 8.949, 5.773], [9.498, 8.938, 1.001], [9.072, 6.465, 3.726]]}}, "structure_relaxed_by_dft": {"cubic_cell_side_angstrom": 11.724, "positions_angstrom": {"Ba": [[7.665, 0.398, 1.709], [3.725, 11.441, 1.578], [0.872, 6.813, 3.111], [10.215, 0.766, 9.276], [6.337, 1.273, 8.505]], "O": [[9.337, 9.096, 6.248], [7.408, 5.213, 2.936], [8.76, 7.925, 2.432], [0.823, 7.804, 10.229], [2.357, 2.693, 3.033], [6.505, 8.215, 10.138], [7.791, 7.281, 4.936], [7.007, 1.587, 5.731], [9.848, 7.989, 11.104], [5.34, 10.311, 9.051], [2.986, 5.034, 8.148], [3.8, 7.38, 9.668], [1.083, 0.772, 1.365], [7.857, 11.434, 10.112], [3.372, 1.47, 4.964], [0.809, 4.389, 1.8], [4.416, 3.157, 9.842], [3.59, 6.837, 5.929], [5.869, 5.189, 5.274], [10.112, 5.698, 2.185], [1.771, 7.604, 7.812], [9.137, 3.412, 0.284], [0.623, 10.667, 3.203], [1.782, 9.91, 0.321], [6.053, 1.909, 0.342], [5.703, 8.926, 4.821], [0.483, 4.204, 4.808], [7.843, 9.622, 0.432], [5.029, 4.345, 1.541], [5.515, 6.239, 7.874], [9.751, 0.255, 3.982], [4.626, 6.356, 3.193], [0.585, 8.484, 5.778], [10.001, 10.787, 1.363], [9.819, 2.084, 5.851], [10.982, 5.384, 11.35], [11.643, 10.005, 8.592], [5.015, 11.646, 6.459], [10.363, 2.927, 2.741], [5.524, 0.159, 3.437], [8.135, 2.661, 9.21], [5.588, 11.016, 0.073], [3.573, 0.985, 8.393], [7.718, 10.703, 4.962], [2.58, 10.375, 9.322], [5.58, 2.883, 3.885], [3.292, 4.427, 5.076], [4.145, 8.87, 7.411], [1.974, 5.176, 10.747], [11.422, 8.768, 1.489], [10.487, 7.697, 8.208], [1.953, 2.721, 6.848], [9.366, 4.669, 4.713], [0.456, 1.676, 4.633], [0.241, 5.594, 8.956], [10.526, 7.076, 4.449], [6.813, 8.663, 7.42], [6.715, 4.362, 10.902], [8.604, 0.041, 7.439], [8.981, 5.753, 9.535], [4.539, 9.08, 2.114], [10.448, 3.448, 9.56], [11.195, 10.991, 6.199], [3.245, 2.609, 0.405], [4.67, 3.337, 7.123], [1.55, 2.724, 9.412], [11.536, 10.926, 10.994], [2.726, 8.573, 4.257], [0.108, 2.882, 0.038], [2.469, 10.371, 6.546]], "Ta": [[5.709, 4.724, 3.325], [11.492, 11.683, 4.513], [1.088, 9.709, 10.152], [2.514, 8.419, 6.278], [5.411, 7.954, 8.651], [1.67, 2.626, 1.33], [3.861, 10.862, 7.78], [11.028, 9.092, 6.993], [2.118, 3.002, 4.99], [3.195, 2.849, 8.363], [0.241, 10.67, 1.219], [8.514, 4.03, 10.301], [0.4, 3.998, 10.149], [4.474, 8.17, 3.636], [6.672, 10.146, 10.656], [2.231, 6.39, 9.305], [10.554, 6.754, 9.825], [10.571, 3.291, 4.585], [5.226, 1.225, 4.858], [5.179, 3.392, 11.632], [10.662, 4.222, 1.235], [4.522, 5.216, 6.521], [8.552, 0.55, 5.725], [7.442, 8.944, 5.719], [9.489, 8.878, 1.036], [9.021, 6.404, 3.756]]}}, "run_times": ["melt and quench on the learned potential PET-MAD-S 1.6 (with VASP's single points, to correct its pressure), 6 runs (101 atoms): 9,296 to 19,247 s each on 4 vCPUs (AMD EPYC).", "r²SCAN+rVV10 relaxation in VASP, 6 runs (101 atoms): 757 to 4,687 s each on 16 vCPUs (AMD EPYC, Intel Xeon).", "r²SCAN response to a field in VASP, 4 runs (101 atoms): 1,604 to 4,337 s each on 16 vCPUs (AMD EPYC).", "r²SCAN+rVV10 force constants in VASP, 4 runs (101 atoms): 538 to 1,718 s each on 16 vCPUs (AMD EPYC, Intel Xeon).", "r²SCAN+rVV10 elastic constants in VASP, 6 runs (101 atoms): 1,286 to 2,256 s each on 16 vCPUs (AMD EPYC, Intel Xeon).", "HSE06 levels in VASP, 4 runs (101 atoms): 260 to 504 s each on 16 vCPUs (AMD EPYC, Intel Xeon).", "r²SCAN optical spectrum in VASP, 4 runs (101 atoms): 824 to 1,520 s each on 16 vCPUs (AMD EPYC, Intel Xeon).", "r²SCAN response to a field in VASP (again, by damped steps, as the Born charges had missed their sum rule) (101 atoms): 3,526 s on 16 vCPUs (AMD EPYC)."]}